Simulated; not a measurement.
{"material": "amorphous Sb₂₄S₅₉Te₁₇", "family": "selector and phase-change alloys", "design": {"base": "S", "second": "Sb", "second_percent": 24, "third": "Te", "third_percent": 17, "fourth": null, "fourth_percent": 0}, "nominal_atomic_percent": {"S": 59.0, "Sb": 24.0, "Te": 17.0}, "method": "One cell of this glass. A learned potential (a NEP) made a melt of about 100 atoms at 1400 K. The DFT code then cooled it on r²SCAN+rVV10's own forces, from 1200 to 300 K at 14 K/ps under 0.3 GPa, at Γ, with large-core PAW datasets, a cutoff of 300 eV, a smearing of 0.15 eV, steps of 7 fs and a loose convergence of the electrons. It then relaxed the atoms and the volume at 0 K, with its usual datasets. One cell's values scatter about the glass's. The load was chosen to bring six trial glasses near their measured densities when a learned potential cooled them. So fast a quench leaves more disorder than a real glass has, and the composition may really crystallise or unmix. The DFT code calculated the cells in r²SCAN+rVV10 at Γ, without spin. A cell counts as relaxed if no force is over 0.15 eV/Å. A learned potential proposes how the ions follow a strain or a field, and directions in which it slides are pinned. That can leave one cell's modulus a fifth too high. The moduli are Voigt's averages, an upper bound. Neighbours are counted within 0.4 Å of the sum of their covalent radii but not across four-membered rings, and their means are over the atoms. The mean bond length averages each kind of bond's median. The formation energy is from the elements' crystals, in the same build and at the same cutoff but on their own k-meshes, with no correction. The electrons' responses are plain r²SCAN's. ε∞ and the Born charges are by perturbation theory, on a shifted 2×2×2 mesh. The spectrum is the DFT code's, of independent electrons on a 2×2×2 mesh, with the empty bands raised by HSE06's shift. Tauc's line is fitted where α is 100,000 to 400,000 per cm. The index is at 1550 nm, from that spectrum alone. The index leaves out the defects' absorption, below the Tauc gap or under 0.25 eV in r²SCAN. From that cut up to the foot of the range of Tauc's fit, or to 0.2 eV above the cut if that is higher, ε₂ is capped by a curve of Tauc's form, (1 − cut/E)², which is scaled to meet the spectrum there, so that ε₂ falls to zero with no step. That shape is a choice. The cut, and the share of ε₂ that the cap keeps, are the whole glass's. A nearly gapless cell's index can be a fifth from the others'.", "check_against_measurements": "None of these values has been checked against measurements.", "atoms_in_the_cell": {"S": 59, "Sb": 24, "Te": 17}, "density_g_per_cm3": 3.902, "youngs_modulus_gpa": null, "mean_coordination": 2.28, "mean_bond_length_angstrom": 2.448, "formation_energy_ev_per_atom": -0.084, "static_dielectric_constant": 14.045, "refractive_index": 2.736, "tauc_gap_ev": 1.595, "bulk_modulus_gpa": null, "shear_modulus_gpa": null, "electronic_dielectric_constant": 7.697, "hse06_gap_between_levels_at_gamma_ev": 1.492, "failures": [], "structure_relaxed_by_dft": {"cubic_cell_side_angstrom": 14.377, "positions_angstrom": {"S": [[8.43, 14.0, 2.634], [0.691, 0.875, 5.016], [10.941, 6.934, 13.366], [1.568, 11.459, 8.557], [3.323, 3.015, 9.993], [12.892, 14.152, 11.85], [1.525, 5.445, 12.374], [10.323, 0.467, 14.113], [10.085, 9.323, 1.899], [0.458, 5.144, 5.072], [13.85, 8.307, 11.466], [14.194, 2.733, 10.573], [10.681, 5.966, 2.542], [12.166, 12.27, 0.812], [2.605, 0.375, 8.019], [10.884, 10.857, 5.198], [1.128, 13.837, 0.6], [13.319, 1.927, 5.32], [11.334, 10.242, 12.037], [4.886, 12.694, 6.721], [3.943, 5.177, 2.937], [7.46, 3.663, 4.053], [13.907, 6.773, 0.624], [6.738, 14.136, 13.979], [1.489, 5.866, 9.169], [13.915, 9.595, 2.651], [7.28, 10.431, 5.514], [12.71, 4.81, 8.185], [14.307, 11.443, 3.499], [1.121, 5.938, 1.589], [3.817, 8.662, 7.795], [8.406, 3.108, 8.659], [11.591, 11.942, 8.691], [9.463, 1.553, 5.602], [1.847, 13.876, 11.354], [0.439, 10.789, 13.64], [9.98, 6.432, 9.264], [5.558, 4.808, 1.66], [4.008, 0.704, 4.44], [7.92, 12.005, 8.785], [10.104, 11.872, 11.962], [7.704, 9.741, 13.768], [6.967, 8.366, 8.967], [3.404, 3.305, 6.658], [6.36, 8.569, 12.745], [7.291, 6.772, 12.311], [0.057, 2.916, 14.221], [5.196, 3.67, 12.803], [10.697, 2.556, 2.479], [5.668, 6.76, 5.772], [11.696, 1.257, 8.685], [9.121, 7.635, 5.161], [12.834, 9.045, 7.846], [3.066, 9.081, 11.27], [7.21, 5.275, 2.724], [14.29, 8.078, 6.708], [1.957, 11.648, 3.366], [2.355, 8.054, 4.336], [7.603, 14.157, 12.096]], "Sb": [[8.294, 1.351, 0.858], [2.53, 2.644, 4.519], [11.134, 8.091, 3.836], [9.877, 3.806, 4.525], [3.405, 5.377, 10.69], [1.797, 9.028, 9.13], [7.255, 12.686, 6.446], [2.161, 4.227, 0.026], [4.686, 0.926, 6.806], [1.392, 8.334, 13.008], [3.272, 12.938, 9.508], [10.764, 0.619, 10.949], [13.688, 10.805, 11.401], [0.548, 3.679, 8.403], [9.308, 7.162, 0.836], [9.262, 9.592, 6.661], [12.855, 11.244, 6.72], [12.875, 6.122, 6.172], [8.722, 8.043, 10.641], [12.685, 9.901, 0.484], [9.851, 12.435, 0.074], [14.331, 0.334, 9.94], [10.533, 0.404, 3.701], [4.624, 7.492, 3.672]], "Te": [[6.725, 3.505, 10.507], [3.593, 1.923, 12.247], [3.771, 6.221, 7.182], [2.869, 10.252, 5.207], [3.96, 11.837, 13.492], [12.389, 5.026, 13.884], [3.547, 14.167, 0.506], [8.579, 3.61, 12.641], [8.495, 5.304, 7.718], [6.428, 0.673, 10.231], [11.01, 3.43, 11.429], [0.41, 1.416, 1.764], [10.696, 13.858, 7.422], [4.261, 10.003, 1.112], [13.328, 3.771, 3.721], [6.197, 10.576, 9.606], [6.937, 10.012, 1.748]]}}, "notes_on_the_results": {"why_null": "Values of youngs_modulus_gpa, bulk_modulus_gpa and shear_modulus_gpa that aren't known to be sound are left out."}, "run_times": ["melt and quench on a learned NEP in LAMMPS, and an anneal on PET-MAD-S 1.6, of which only 4 hot melts are used here, 6 runs (100 atoms): 1,115 to 1,406 s each on 4 vCPUs (AMD EPYC).", "r²SCAN+rVV10 dynamics in the DFT code, for one of a quench's four stages, 16 runs (100 atoms): 239 to 351 s each on one H100.", "r²SCAN+rVV10 relaxation, 4 runs (100 atoms): 110 to 190 s each on 8 vCPUs (AMD EPYC, Intel Xeon).", "r²SCAN optical spectrum and HSE06 levels in the DFT code, 4 runs (100 atoms): 92 to 191 s each on 16 vCPUs (AMD EPYC, Intel Xeon).", "r²SCAN+rVV10 elastic constants in the DFT code, with the ions' moves proposed by the learned potential PET-MAD-S 1.6, 4 runs (100 atoms): 154 to 348 s each on 16 vCPUs (AMD EPYC, Intel Xeon).", "r²SCAN response to a field in the DFT code, 4 runs (100 atoms): 17 to 26 s each on one H100.", "r²SCAN+rVV10 force constants in the DFT code, along moves proposed by the learned potential PET-MAD-S 1.6, 4 runs (100 atoms): 117 to 207 s each on 16 vCPUs (AMD EPYC, Intel Xeon)."]}